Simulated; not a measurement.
{"formula": "RbPb2LaCl8", "space_group": "Pmmm", "property": "effective masses", "method": {"name": "r²SCAN+rVV10 without spin–orbit coupling or phonons, as the bare bands' conductivity masses, averaged over each edge's carriers at 300 K", "program": "The DFT code and BoltzTraP2 26.3.1", "known_error": "Without spin–orbit coupling, masses in compounds of Tl, Pb, Bi, Po or At can be far off, and in our tests on two lead chalcogenides were about four times the measured ones or more."}, "notes": ["A carrier's mass is the harmonic mean over directions.", "The distance to the next band is the least at one k-point, among the states within 0.1 eV of the edge.", "Spin–orbit coupling on its heavy atoms can change the masses markedly.", "Coordinates of k are in the reciprocal axes of the conventional cell.", "The remaining notes are on the crystal's structure and ground state.", "Without spin–orbit coupling, the gap in r²SCAN+rVV10 of a halide of Tl or Pb is typically about 10% too narrow.", "With spin–orbit coupling a gap in r²SCAN+rVV10 is usually too narrow, so it needn't be nearer the real one than the gap without."], "caution": "The crystal's structure or ground state is in some doubt; see the notes after the results.", "values": {"electron_mass_mₑ": 0.52, "electron_masses_by_direction_mₑ": {"along c": 0.4, "along a": 0.43, "along b": 1.1}, "electron_density_of_states_mass_mₑ": 0.55, "effective_density_of_conduction_states_at_300_K_per_cm3": 1e+19, "conduction_bottom_at": "zone-boundary point k = (0, 0.5, 0)", "distance_to_the_next_conduction_band_eV": 0.29, "hole_mass_mₑ": 1.8, "hole_masses_by_direction_mₑ": {"along b": 1.5, "along a": 1.7, "along c": 2.3}, "hole_density_of_states_mass_mₑ": 2.0, "effective_density_of_valence_states_at_300_K_per_cm3": 7.1e+19, "valence_top_at": "zone-boundary point k = (0, 0.5, 0)", "distance_to_the_next_valence_band_eV": 0.09}, "structure": {"cell": {"a": 5, "b": 7.106, "c": 9.829}, "sites": [["Rb", "1a", 0, 0, 0], ["Pb", "2t", 0.5, 0.5, 0.2367], ["La", "1c", 0, 0, 0.5], ["Cl", "2o", 0.5, 0.2697, 0], ["Cl", "2p", 0.5, 0.2296, 0.5], ["Cl", "4u", 0, 0.256, 0.2717]], "relaxed_in": "r²SCAN+rVV10", "starting_structure": "a calculated one from the Alexandria database"}, "ground_state": {"method": "r²SCAN+rVV10", "program": "dft", "energy_above_hull_meV_per_atom": 57, "magnetic_order": "none"}, "notes_on_the_results": {"notes": ["The remaining notes are on the crystal's structure and ground state.", "The crystal's relaxation moved far from the starting structure.", "The crystal's relaxation began in space group P2/m with 12 atoms in the primitive cell, and ended within 0.03 Å of the higher symmetry of space group Pmmm."]}, "run_times": {"this_property": ["r²SCAN+rVV10 single point with band energies, 6 runs (12 atoms, 36 k-points): from 11 s (bands at 52 k-points) to 32 s (bands at 261 k-points) on 16 vCPUs (Intel Xeon), summing to 2.3 min.", "BoltzTraP2, band interpolation and Boltzmann transport (12 atoms, 12 bands, 671 irreducible k-points): 21 s on 4 vCPUs (Intel Xeon).", "Together these used 38 vCPU-minutes."]}}